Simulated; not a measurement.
{"formula": "Zr3TiFe8", "space_group": "R3m", "property": "electric field gradients and quadrupole couplings", "method": {"name": "r²SCAN", "program": "dft", "known_error": "In our tests on 74 crystals, none a known magnet or with a U, 83 quadrupole couplings lay typically 10% from the measured ones, but small ones can be far off, and in four salts with nearly degenerate d orbitals Fe's Mössbauer splittings were mostly 1.6 to 3 times too large."}, "notes": ["The gradients are for atoms at rest. Vzz is the tensor's principal value of largest size. A coupling is the size of eQVzz/h, for the isotope's tabulated quadrupole moment Q (Stone, IAEA, INDC(NDS)-0833, 2021). A site's number counts its element's sites in the structure's order.", "The gradients are those of the magnetic state, whose order, uneven filling of the orbitals or slight distortion can give a site a gradient or an asymmetry that the structure's symmetry forbids. Where it makes a site's atoms differ, the largest is given. An NQR line leaves out the hyperfine field of that order, which would split it.", "The remaining notes are on the crystal's structure and ground state.", "r²SCAN puts the magnetic metals Cr, Fe and Co too low in energy beside many of their compounds, so one that has been made can seem unstable, most of all where that element is among its competing phases.", "r²SCAN can give a metal moments that are too large, or that the real one lacks, and can choose the wrong order."], "caution": "Some of these results are doubtful; see the notes after them.", "values": {"sites": {"Zr1": {"Vzz_1e21_V_per_m2": 0.02}, "Zr2": {"Vzz_1e21_V_per_m2": -0.08, "asymmetry": 0.0, "isotope": "91Zr", "quadrupole_coupling_size_MHz": 0.346, "highest_NQR_line_MHz": 0.104}, "Zr3": {"Vzz_1e21_V_per_m2": 0.12, "asymmetry": 0.0, "isotope": "91Zr", "quadrupole_coupling_size_MHz": 0.522, "highest_NQR_line_MHz": 0.157}, "Ti": {"Vzz_1e21_V_per_m2": -0.09, "asymmetry": 0.0, "Vzz_axis": "along c (towards a neighbouring Zr)", "isotope": "49Ti", "quadrupole_coupling_size_MHz": 0.521, "highest_NQR_line_MHz": 0.112}, "Fe1": {"Vzz_1e21_V_per_m2": -6.21, "asymmetry": 0.0}, "Fe2": {"Vzz_1e21_V_per_m2": -5.01, "asymmetry": 0.0}, "Fe3": {"Vzz_1e21_V_per_m2": -5.58, "asymmetry": 0.07}, "Fe4": {"Vzz_1e21_V_per_m2": -5.68, "asymmetry": 0.06}}}, "structure": {"cell": {"a": 4.975, "c": 24.377}, "sites": [["Zr", "3a", 0, 0, 0], ["Zr", "3a", 0, 0, 0.1263], ["Zr", "3a", 0, 0, 0.5036], ["Ti", "3a", 0, 0, 0.6271], ["Fe", "3a", 0, 0, 0.3139], ["Fe", "3a", 0, 0, 0.8142], ["Fe", "9b", 0.167, 0.833, 0.3966], ["Fe", "9b", 0.1668, 0.8332, 0.8983]], "relaxed_in": "r²SCAN", "starting_structure": "a calculated one from the Materials Project"}, "ground_state": {"method": "r²SCAN", "program": "dft", "energy_above_hull_meV_per_atom": 2, "magnetic_order": "ferrimagnetic"}, "notes_on_the_results": {"notes": ["At Zr1, Zr2, Zr3, Fe1, Fe2, Fe3 and Fe4, a coarser mesh of k-points may change the gradient by up to a quarter, or by 0.04 × 10²¹ V/m² where it is small.", "At Zr1 the asymmetry comes out as 0.00, and 91Zr's coupling and highest NQR line as 0.072 and 0.022 MHz. Only Vzz is given as a value, and it shows only that the gradient is near zero, since in a metal so small a one may be mostly the k-mesh's noise."]}, "run_times": {"this_property": ["r²SCAN single point with electric field gradients, 2 runs (12 atoms, spin-polarised): 42 s (500 k-points) and 2.3 min (1,323 k-points) on 16 vCPUs."]}}